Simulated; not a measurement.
{"formula": "Y5ScAl6", "space_group": "Immm", "property": "plasma frequency and Fermi velocity", "method": {"name": "r²SCAN", "program": "The DFT code and BoltzTraP2 26.3.1", "known_error": "In our tests on 28 metals, its plasma frequencies missed the measured ones by 13% in the median and were mostly too high, most of all in the magnets Fe and FeSn, at 1.7 and 2.6 times the measured."}, "notes": ["BoltzTraP2 interpolated the bands from 6084 irreducible k-points. The sums over the Fermi surface are at 300 K, without spin–orbit coupling. The plasma frequency is Drude's, unscreened. All electrons are taken to have one mean free path λ, which isn't calculated. Correlations that make electrons heavier are left out."], "structure": {"cell": {"a": 5.06, "b": 7.077, "c": 15.17}, "sites": [["Y", "2a", 0, 0, 0], ["Y", "4i", 0, 0, 0.3262], ["Y", "4j", 0.5, 0, 0.1628], ["Sc", "2d", 0.5, 0, 0.5], ["Al", "4h", 0, 0.2259, 0.5], ["Al", "8l", 0, 0.2624, 0.1613]], "relaxed_in": "r²SCAN", "starting_structure": "a calculated one from the Alexandria database"}, "values": {"plasma_frequency_eV": 3.3, "rms_fermi_velocity_1e5_m_per_s": 5.23, "resistivity_times_mean_free_path_1e-16_ohm_m2": 26.1, "lowest_plasma_frequency_eV": 3.19, "highest_plasma_frequency_eV": 3.36, "resistivity_times_mean_free_path_along_best_axis_1e-16_ohm_m2": 25.3, "resistivity_times_mean_free_path_along_worst_axis_1e-16_ohm_m2": 27.4}, "ground_state": {"method": "r²SCAN", "program": "dft", "energy_above_hull_meV_per_atom": 49, "magnetic_order": "none"}, "notes_on_the_results": {"notes": ["The plasma frequency is 3.36 eV along a, 3.34 along b and 3.19 along c, with a root mean square of 3.30. On their own k-mesh, these sums have 0.35 states per eV and atom at the Fermi level.", "The resistivity times λ is 25.3 × 10⁻¹⁶ Ω m² along a, 25.7 along b and 27.4 along c, with a harmonic mean of 26.1."]}, "run_times": {"this_property": ["r²SCAN single point with band energies, 14 runs (12 atoms, 200 k-points): from 8 s (bands at 50 k-points) to 53 s (bands at 2,028 k-points) on 16 vCPUs (AMD EPYC), summing to 5.2 min.", "BoltzTraP2, band interpolation and Boltzmann transport, 5 runs (12 atoms, 6 bands): from 3 s (50 irreducible k-points) to 27 s (2,236 irreducible k-points) on 4 vCPUs (AMD EPYC), summing to 45 s.", "BoltzTraP2, band interpolation and Boltzmann transport (12 atoms, 6 bands, 6,084 irreducible k-points): 1.8 min on 32 vCPUs (Intel Xeon).", "Together these used 2.4 vCPU-hours."]}}